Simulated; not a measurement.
{"formula": "NaCuHg2F8", "space_group": "Cmmm", "property": "relaxed structure and formation energy", "method": {"name": "r²SCAN", "program": "dft", "known_error": "On oxides and halides in our tests, it missed measured formation enthalpies by 0.07 eV per atom and volumes by 1% on average. Its competing phases and elements may have used any of our builds. Put on one zero, their energies agreed within 0.13 meV per atom in nine of ten, but about one magnetic run in fifty ended in another state."}, "notes": ["The values with spin–orbit coupling rest on a further run, with no atom moved and the spins started along c. All the others leave it out.", "The hull is built from a list of measured and predicted phases of these elements, in the same method. Most of those were relaxed by a learned potential and then loosely by DFT, which in a few left the potential's cell as it was.", "In our tests the cohesive energies of 22 transition metals missed by 0.4 eV per atom on average, and a compound carries its elements' errors in proportion.", "A label such as F1 counts that element's sites, in the structure's order.", "The formation energy is relative to bcc Na, fcc Cu, solid Hg and F₂ molecules.", "Our list of phases has no other structure of this formula, so none was compared.", "Its gap is called direct or indirect in the zone of the magnetic cell, which is twice as large as the crystal's primitive cell and folds its bands.", "r²SCAN can choose the wrong magnetic order, or give one to a crystal that really has none."], "caution": "Some of these results are doubtful; see the notes after them.", "structure": {"cell": {"a": 7.057, "b": 7.09, "c": 6.921}, "sites": [["Na", "2a", 0, 0, 0], ["Cu", "2d", 0, 0, 0.5], ["Hg", "4l", 0, 0.5, 0.2552], ["F", "4i", 0, 0.3044, 0], ["F", "4j", 0, 0.2706, 0.5], ["F", "8o", 0.1805, 0, 0.2968]], "relaxed_in": "r²SCAN", "before_relaxation": {"source": "a calculated one from the Alexandria database", "space_group": "Cmmm", "cell": {"a": 7.156, "b": 7.231, "c": 7.032}, "sites": [["Na", "2a", 0, 0, 0], ["Cu", "2d", 0, 0, 0.5], ["Hg", "4l", 0, 0.5, 0.2552], ["F", "4i", 0, 0.305, 0], ["F", "4j", 0, 0.2736, 0.5], ["F", "8o", 0.1808, 0, 0.2946]]}}, "values": {"formation_energy_eV_per_atom": -1.851, "energy_above_hull_meV_per_atom": 33, "cohesive_energy_eV_per_atom": 2.93, "band_gap_eV": 1.2, "gap_is_direct": false, "least_direct_gap_eV": 1.26, "density_g_per_cm3": 6.14, "volume_Å3_per_atom": 14.43, "magnetic_order": "antiferromagnetic", "kind_of_order_is_decided_in_this_method": true, "net_moment_μB_per_formula_unit": 0.0, "formation_energy_with_spin_orbit_eV_per_atom": -1.842, "band_gap_with_spin_orbit_eV": 1.12, "dimensions_of_bonding": 3, "is_polar": false, "nearest_neighbours_Å": {"Cu–F": 1.9, "Na–F": 2.16, "Hg–F": 2.25}, "neighbours": {"Na": "6 F (2 at 2.16 and 4 at 2.42 Å)", "Cu": "6 F (4 at 1.90 and 2 at 1.92 Å) [CuF₆ octahedron, angles 84 to 96°]", "Hg": "6 F (2 at 2.25, 2 at 2.27 and 2 at 2.35 Å) [HgF₆ octahedron, angles 76 to 98°]", "F1": "1 Na at 2.16 Å and 2 Hg at 2.25 Å", "F2": "1 Cu at 1.92 Å and 2 Hg at 2.35 Å", "F3": "1 Cu at 1.90 Å, 1 Hg at 2.27 Å and 1 Na at 2.42 Å"}, "shortest_distances_of_other_pairs_Å": {"Hg–Hg": 3.39, "Na–Cu": 3.46, "Cu–Hg": 3.91, "Na–Hg": 3.95}, "lowest_mixture_of_other_formulas": [{"formula": "HgF2", "space_group": "Fm-3m", "share_of_atoms": 0.5, "formation_energy_eV_per_atom": -1.614, "structure_is_from": "the Materials Project"}, {"formula": "NaCuF4", "space_group": "Cmc2_1", "share_of_atoms": 0.5, "formation_energy_eV_per_atom": -2.153, "structure_is_from": "our own calculations"}], "energy_above_that_mixture_meV_per_atom": 33}, "notes_on_the_results": {"notes": ["DFT reaches this structure both by itself and after a learned potential has taken the relaxation's first steps. No distortion of lower symmetry was looked for, except any that an order of spins or orbitals brings, so the crystal may be unstable against one.", "Through its 6 F, Na shares edges with 2 Cu, and corners with 8 Hg. Through its 6 F, Cu shares edges with 2 Na, and corners with 8 Hg. Through its 6 F, Hg shares edges with 2 Hg, and corners with 4 Na and 4 Cu.", "Without a U, the gap in r²SCAN of a compound with moments on an open d shell can be several times too narrow."]}, "run_times": {"relaxation_and_ground_state": ["The learned potential PET-MAD, first guess at the structure, which DFT may not use (12 atoms): 11 s on 4 vCPUs (AMD EPYC).", "r²SCAN single point, 9 runs: from 9 s (12 atoms, 96 k-points, light settings) to 35 s (12 atoms, 128 k-points, spin-polarised, light settings) on 4 vCPUs (Intel Xeon), summing to 2.9 min.", "r²SCAN single point, 7 runs (spin-polarised): from 5 s (24 atoms, 54 k-points, light settings) to 35 s (24 atoms, 128 k-points) on 16 vCPUs, summing to 91 s.", "r²SCAN relaxation, 2 runs (12 atoms, spin-polarised): 5 s (72 k-points, 5 steps) and 10 s (200 k-points, 8 steps) on 16 vCPUs (AMD EPYC).", "r²SCAN single point with band energies, 4 runs (24 atoms, spin-polarised): from 6 s (16 k-points, bands at 10 k-points) to 56 s (128 k-points, bands at 64 k-points) on 16 vCPUs, summing to 1.9 min.", "r²SCAN+SOC single point with band energies (24 atoms, 16 k-points, bands at 10 k-points): 46 s on 16 vCPUs (Intel Xeon).", "Together these used 83 vCPU-minutes."]}}